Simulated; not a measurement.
{"formula": "YMg2CuAu4", "space_group": "R-3m", "property": "optical response and colour of a metal", "method": {"name": "r²SCAN", "program": "dft", "known_error": "In our tests on 21 metals, its reflectance near 633 nm missed the measured one by 4 percentage points in the median, but by 19 to 28 in copper, TiN and AuAl₂, and in an earlier test by 38 in VN."}, "notes": ["The spectrum is that of independent particles, without local fields or spin–orbit coupling. The free electrons' damping isn't calculated, but taken as 0.1 eV. The transitions between bands are smeared by 0.1 eV, and their lifetimes, which would smooth peaks and dips, are left out.", "A reflectance is a flat surface's at normal incidence, and the colour is that of its mirror reflection in daylight. They and ε are means over polarisations. The film is free-standing and has that mean ε, and the sunlight is AM1.5G. The sphere is far smaller than the wavelength, and a value for a range is a mean over photon energy. The dip is the lowest clear local minimum from 390 to 750 nm, and its place is only rough.", "r²SCAN puts the filled d bands of Au too high, so any transitions from them begin too low, in a true metal by some tenths of an eV.", "The lowest plasmon is taken as the first energy at which ε₁ rises through zero with an ε₂ under 2, or under 5 if that zero is sharp. The strongest peak of energy loss can lie far higher. Over 8 eV ε₁ often grazes zero, so the plasmon can be many eV wide, and another zero could have counted. Its energy hasn't been tested against measurement."], "values": {"unscreened_plasma_energy_of_free_electrons_eV": 5.53, "least_unscreened_plasma_energy_over_polarisations_eV": 4.6, "polarisation_of_plasmon_and_onset": "across c", "lowest_plasmon_eV": 10.13, "interband_onset_eV": null, "reflectance_percent": {"450 nm": 55, "550 nm": 61, "633 nm": 74, "650 nm": 75}, "permittivity_at_633_nm": {"ε1": -15, "ε2": 13}, "dip_in_reflectance": {"wavelength_nm": 420, "reflectance_percent": 53}, "interband_ε2": {"0.5 eV": 70, "0.75 eV": 42, "1 eV": 43, "1.25 eV": 36, "1.5 eV": 29, "2 eV": 12, "3 eV": 10, "5 eV": 4.0}, "plasmonic_quality_−ε1/ε2_at_633_nm": 1.2, "colour_CIELAB": {"L*": 84, "a*": 6, "b*": 9, "C*": 11}, "sunlight_absorbed_by_an_opaque_piece_percent": 30, "daylight_through_a_10_nm_film_percent": 33, "width_of_hyperbolic_range_eV": 0.0, "absorption_of_a_small_sphere_in_water_um2_per_um3": {"400 to 700 nm": 20, "700 to 1350 nm": 3.5}, "mean_interband_ε2_from_800_to_2500_nm": 42}, "structure": {"cell": {"a": 4.519, "c": 25.188}, "sites": [["Y", "3a", 0, 0, 0], ["Mg", "6c", 0, 0, 0.2381], ["Cu", "3b", 0, 0, 0.5], ["Au", "6c", 0, 0, 0.128], ["Au", "6c", 0, 0, 0.3954]], "relaxed_in": "r²SCAN", "starting_structure": "a calculated one from the Alexandria database"}, "ground_state": {"method": "r²SCAN", "program": "dft", "energy_above_hull_meV_per_atom": 96, "magnetic_order": "none"}, "notes_on_the_results": {"notes": ["The free electrons' plasma energy is 5.53 eV (5.9 across c and 4.6 along c). The plasmon is given for light polarised across c, where the crystal conducts best. With the transitions between bands, the lowest plasmon lies at 10.13 eV, where that polarisation's ε₁ rises through zero and ε₂, with the free electrons' part, is 1.9.", "Up to 8 eV, the mean ε₂ of the transitions between bands has a local peak of 5.1 at 6.0 eV. For light polarised across c, the ε₂ of the transitions between bands is already over 1 at 0.3 eV, the lowest energy that is looked at, so no onset is given. A clear window, in which it stays under 1 just above the plasmon, is looked for only where the plasmon lies under 5 eV.", "Between 0.5 and 5 eV, a small sphere of it in water absorbs with its most prominent peak at 4.72 eV, where its cross-section for each volume is 102 μm² per μm³ and ε is −1.7 + 3.7i. The sphere's plasmon needs ε₁ near −3.5 and a small ε₂.", "From 7.01 eV to 7.60 eV, ε₁ is negative for one polarisation and positive for another, and that is the widest of several such stretches. But to count as hyperbolic it has to be larger in size than ε₂ in both, and no such range is 0.05 eV wide. Within that stretch it comes nearest at 7.24 eV, where ε is −0.48 + 3.0i across c and 0.28 + 3.1i along c."]}, "run_times": {"this_property": ["r²SCAN single point with independent-particle optics (8 atoms, 400 k-points, 114 bands, k·p interpolation between the k-points): 82 s on 4 vCPUs (Intel Xeon)."]}}